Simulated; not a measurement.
{"formula": "IrSb3", "space_group": "Im-3", "property": "relaxed structure and ground state", "method": {"name": "MS2", "program": "VASP 6.6.1", "in_general": "The crystal is relaxed with density functional theory in VASP, a plane-wave PAW code, using MS2, a meta-GGA functional, with spin. DFT starts from a learned potential's guess (PET-MAD or PET-OMat) where that lies near the starting structure, and from the starting structure too where the guess goes far. A few collinear magnetic orders are tried wherever a moment survives, and the relaxation keeps the starting symmetry unless such an order lowers it. All this is at 0 K, for perfectly ordered crystals, without zero-point energy, spin–orbit coupling, a Hubbard U or long-range dispersion forces. VASP gives the energies, forces and stresses, and our own optimiser moves the atoms and the cell, with the stress corrected for the finite cutoff. In our tests, runs on one structure settled in states up to 0.17 eV per atom apart, and volumes were up to 8% too small."}, "structure": {"cell": {"a": 9.287}, "sites": [["Ir", "8c", 0.25, 0.25, 0.25], ["Sb", "24g", 0, 0.1543, 0.3397]], "relaxed_in": "MS2", "starting_structure": "a measured one from the Crystallography Open Database", "before_relaxation": {"space_group": "Im-3", "cell": {"a": 9.249}, "sites": [["Ir", "8c", 0.25, 0.25, 0.25], ["Sb", "24g", 0, 0.157, 0.343]]}}, "values": {"volume_Å3_per_atom": 25.03, "density_g_per_cm3": 9.25, "formation_energy_eV_per_atom": -0.347, "band_gap_eV": 0.32, "least_direct_gap_eV": 0.32, "magnetic_order": "none"}, "measured": ["Measured at an unlisted temperature: a = 9.249 Å (Kjekshus and Pedersen, Acta Crystallographica 14, 1065, 1961; COD 2310426). The relaxed volume is 1.2% larger. In the measured cell, the relaxed fractional coordinates put every atom within 0.04 Å of its measured place."], "notes_on_the_results": {"notes": ["Relaxed IrSb₃: space group Im-3, 16 atoms in the primitive cell, 25.03 Å³ per atom, 9.25 g/cm³", "Neighbours: Ir has 6 Sb at 2.62 Å [octahedron, angles 85 to 95°]. Sb has 2 Ir at 2.62 Å and 2 Sb at 2.87 and 2.98 Å.", "Formation energy: −0.347 eV per atom, from fcc Ir (space group Fm-3m) and rhombohedral Sb (space group R-3m).", "Magnetism: no moments survive from a start with parallel spins.", "Band gap (MS2): 0.32 eV, direct, at Γ."]}, "run_times": {"this_calculation": ["VASP, MS2 single point, 2 runs (16 atoms): 8.8 min (3×3×3 k-mesh, spin-polarised, light settings) and 11 min (4×4×4 k-mesh) on 4 vCPUs (Intel Xeon).", "The learned potential PET-OMat, finite-difference Hessian to precondition DFT's relaxation (16 atoms): 10 s on 4 vCPUs (AMD EPYC).", "VASP, MS2 relaxation (16 atoms, 3×3×3 k-mesh, 3 steps): 8.0 min on 16 vCPUs (AMD EPYC).", "VASP, MS2 single point with band energies (16 atoms, 4×4×4 k-mesh, bands at 27 k-points): 8.1 min on 16 vCPUs (Intel Xeon).", "Together these used 5.6 vCPU-hours."]}}